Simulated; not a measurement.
{"formula": "Li3PaBr8", "space_group": "R-3m", "property": "band gap", "method": {"name": "HSE06, without phonons or spin–orbit coupling, but for the values that name the coupling", "program": "dft", "known_error": "In our three tests on gaps that end in an empty f level, HSE06 without spin–orbit coupling lay 0 to 1.1 eV above the measured optical gap."}, "notes": ["HSE06's band edges were sought on its k-mesh, at points where the ground state's bands lie at or near their edges, and where its own levels pointed to a narrower gap. So a place that symmetry doesn't fix is usually taken from those bands, and is only rough.", "The change that spin–orbit coupling makes to the gap is from HSE06 made self-consistent with it.", "Coordinates of k are in the reciprocal axes of the conventional cell.", "The remaining notes are on the crystal's structure and ground state.", "Few compounds of Pa have been made, so a missing competing phase is likelier than usual."], "values": {"band_gap_eV": 2.59, "gap_type": "indirect, but nearly direct", "valence_top_at": "near k = (0.19, 0.19, 0)", "conduction_bottom_at": "Γ", "least_direct_gap_eV": 2.61, "least_direct_gap_at": "near k = (0.14, 0.14, 0)", "band_gap_with_spin_orbit_eV": 2.36, "least_direct_gap_with_spin_orbit_eV": 2.37}, "structure": {"cell": {"a": 7.91, "c": 18.634}, "sites": [["Li", "9d", 0.5, 0, 0.5], ["Pa", "3b", 0, 0, 0.5], ["Br", "6c", 0, 0, 0.2323], ["Br", "18h", 0.1594, 0.8406, 0.5862]], "relaxed_in": "r²SCAN+rVV10", "starting_structure": "a calculated one from the Alexandria database"}, "ground_state": {"method": "r²SCAN+rVV10", "program": "dft", "energy_above_hull_meV_per_atom": 50, "band_gap_eV": 1.43, "band_gap_with_spin_orbit_eV": 1.24, "magnetic_order": "none"}, "notes_on_the_results": {"notes": ["At their nearest, the two edges' k-points lie 0.30 Å⁻¹ apart."]}, "run_times": {"this_property": ["HSE06 single point with band energies, 2 runs (12 atoms): 44 s (16 k-points, bands at 4 k-points) and 1.8 min (4×4×4 k-mesh, bands at 2 k-points) on 16 vCPUs (Intel Xeon).", "HSE06+SOC single point with band energies (12 atoms, 16 k-points, bands at 4 k-points): 3.0 min on 16 vCPUs (Intel Xeon).", "Together these used 87 vCPU-minutes."]}}